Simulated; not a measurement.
{"formula": "Rb2NaSrCl5", "space_group": "Cmc2_1", "property": "refractive index and optical absorption", "method": {"name": "r²SCAN+rVV10 by independent particles, moved to HSE06's gap, without excitons, local fields, phonons or spin–orbit coupling", "program": "dft", "known_error": "In our tests on 54 crystals with direct gaps over 1.2 eV, it missed the refractive index measured below the gap by 3% on average, while Abbe numbers were about a quarter too high, and absorption near the edge was often only half the measured."}, "notes": ["The onsets rest on HSE06's gap, which is too narrow in such halides, and leave out excitons, which lower a real edge and so take back part of that error. In our tests on five, that gap lay from 1.5 eV under the measured edge of absorption to 0.3 above it.", "The remaining notes are on the crystal's structure and ground state.", "The gap of a halide in r²SCAN+rVV10 is typically 25 to 35% too narrow, by our tests."], "structure": {"cell": {"a": 4.428, "b": 18.71, "c": 13.029}, "sites": [["Rb", "4a", 0, 0.1083, 0], ["Rb", "4a", 0, 0.1253, 0.3985], ["Na", "4a", 0, 0.4881, 0.2203], ["Sr", "4a", 0, 0.2128, 0.6885], ["Cl", "4a", 0, 0.063, 0.6456], ["Cl", "4a", 0, 0.2817, 0.0432], ["Cl", "4a", 0, 0.3026, 0.3312], ["Cl", "4a", 0, 0.3662, 0.695], ["Cl", "4a", 0, 0.5012, 0.4201]], "relaxed_in": "r²SCAN+rVV10", "starting_structure": "a calculated one from the Alexandria database"}, "values": {"refractive_index_at_long_wavelengths": 1.6, "electronic_permittivity": 2.56, "refractive_index_at_589_nm": 1.62, "refractive_index_at_589_nm_by_polarisation": {"along a": 1.62, "along b": 1.62, "along c": 1.61}, "birefringence_at_long_wavelengths": 0.012, "birefringence_at_589_nm": 0.013, "abbe_number": 49, "onset_of_direct_absorption_at_1_per_μm_eV": 6.32, "onset_above_band_gap_eV": 0.1, "onset_of_direct_absorption_at_10_per_μm_eV": 7.29, "direct_absorption_at_589_nm_per_μm": 0, "efficiency_of_an_ideal_solar_cell_0.5_μm_thick_by_direct_absorption_percent": 0.0}, "ground_state": {"method": "r²SCAN+rVV10", "program": "dft", "energy_above_hull_meV_per_atom": 41, "magnetic_order": "none"}, "notes_on_the_results": {"notes": ["Every transition is moved up by 0.76 eV, which makes the least direct gap 6.22 eV, as in HSE06. That is also its band gap.", "The transition across r²SCAN+rVV10's least direct gap, at Γ, is weak: its Kane energy 2|p|²/m is 0.83 eV, as a mean over polarisations (0.00 along a, 0.00 along b and 2.5 along c). The first transition at that point whose mean Kane energy is 1 eV or more lies 0.09 eV higher.", "The polarisations' onsets lie close together: their spread, from where one reaches 1 per μm to where all do, is 0.06 eV.", "Up to 13 eV, the mean ε₂, smoothed by 0.1 eV, has peaks of 3.3 at 9.1 eV and 3.4 at 10.8 eV."]}, "run_times": {"this_property": ["HSE06 single point with band energies (18 atoms, 10 k-points, bands at 5 k-points): 16 s on 16 vCPUs (AMD EPYC).", "r²SCAN+rVV10 single point with independent-particle optics (18 atoms, 40 k-points, 20-point k-mesh for the optics, 177 bands, k·p interpolation between the k-points): 3.0 min on 4 vCPUs (Intel Xeon).", "r²SCAN+rVV10 single point with independent-particle optics (18 atoms, 40 k-points, 1 k-point for the optics, 62 empty bands): 1.9 min on 4 vCPUs (Intel Xeon).", "Together these used 24 vCPU-minutes."]}}